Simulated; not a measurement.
{"formula": "CuSeO3", "space_group": "P2_1/m", "property": "band gap", "method": {"name": "HSE06, without phonons or spin–orbit coupling", "program": "dft", "known_error": "In our tests on nine magnetic oxides of copper, HSE06's gap was always wider than the measured one, by 1.4 eV on average."}, "notes": ["Whether the gap is direct is judged in the zone of the magnetic cell, which is twice as large as the crystal's primitive cell and folds its bands.", "Excitations within a partly filled d shell can absorb light far below this gap.", "The remaining notes are on the crystal's structure and ground state.", "r²SCAN binds monovalent Cu in oxides too weakly against divalent Cu and the metal, by about 0.1 eV for each Cu atom in our test against measurement. So it makes Cu₂O unstable against CuO and Cu, though the real one is stable.", "r²SCAN+rVV10 can choose the wrong magnetic order, or give one to a crystal that really has none."], "structure": {"cell": {"a": 3.61, "b": 6.037, "c": 6.419, "beta": 101.24}, "sites": [["Cu", "2a", 0, 0, 0], ["Se", "2e", 0.4074, 0.25, 0.6776], ["O", "2e", 0.3125, 0.25, 0.9426], ["O", "4f", 0.2999, 0.5274, 0.2816]], "relaxed_in": "r²SCAN+rVV10", "starting_structure": "a calculated one from the Alexandria database"}, "values": {"band_gap_eV": 3.31, "gap_type": "indirect", "least_direct_gap_eV": 3.56, "sizes_of_the_largest_moments_within_atomic_spheres_μB": {"Cu": 0.73, "O": 0.13}}, "measured": ["Measured on CuSeO3 (phase not stated): band gap 3.9 eV.", "Measured on SeCuO3 (monoclinic, P21/c): ordered moment 0.46 μB (for Cu, 1.5 K, neutron diffraction).", "Measured on SeCuO3 (monoclinic, P21/c): ordered moment 0.73 μB (for Cu, 1.5 K, neutron diffraction).", "Measured on CuSeO3 (P21/c): ordered moment 0.73 μB (for Cu, the larger of two copper sites' moments, at 1.5 K, by neutron diffraction, on a powder and a single crystal)."], "ground_state": {"method": "r²SCAN+rVV10", "program": "dft", "energy_above_hull_meV_per_atom": 34, "band_gap_eV": 1.21, "magnetic_order": "antiferromagnetic"}, "notes_on_the_results": {"notes": ["The remaining notes are on the crystal's structure and ground state.", "The crystal lies 34 meV per atom above another structure of this formula, one from the Materials Project in space group Pbca."]}, "run_times": {"this_property": ["HSE06 single point with band energies (20 atoms, 30 k-points, bands at 7 k-points, spin-polarised): 34 s on 16 vCPUs (AMD EPYC)."]}}